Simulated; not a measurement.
{"formula": "C13H10CdCl2N6", "space_group": "P-1", "property": "spin–orbit splittings at the band edges", "method": {"name": "r²SCAN with spin–orbit coupling", "program": "dft", "known_error": "In our tests on 11 semiconductors with no atom heavier than tellurium, r²SCAN's split-off energies were typically 5% under the measured ones (in Carrier and Wei, arXiv:cond-mat/0403409), while its gaps are usually too narrow, and its spin splittings have had only one test against measurement (Sakano et al., arXiv:1205.3005)."}, "notes": ["The bands, and so the gap, were made self-consistent with spin–orbit coupling, with no atom moved.", "The crystal has an inversion, which with time reversal keeps every level twofold, so no band's spins are split.", "Coordinates of k are in the reciprocal axes of the conventional cell.", "The remaining notes are on the crystal's structure and ground state.", "In a crystal of molecules, the gap in r²SCAN+rVV10 was typically 35 to 45% narrower than by G₀W₀ in our tests."], "values": {"r²SCAN_gap_without_the_coupling_eV": 2.88, "r²SCAN_gap_with_the_coupling_eV": 2.88, "valence_top_at": "near k = (−0.33, 0.31, 0.23)", "conduction_bottom_at": "zone-boundary point k = (0.5, 0.5, 0)", "valence_spin_splitting_meV": 0, "valence_spin_splitting_coefficient_α_eV_Å": 0, "conduction_spin_splitting_meV": 0, "conduction_spin_splitting_coefficient_α_eV_Å": 0}, "structure": {"cell": {"a": 8.69, "b": 9.081, "c": 10.26, "alpha": 83.24, "beta": 63.96, "gamma": 81.99}, "sites": [["Cd", "2i", 0.2131, 0.3897, 0.2879], ["C", "2i", 0.0669, 0.4551, 0.8167], ["C", "2i", 0.0908, 0.8344, 0.6573], ["C", "2i", 0.0936, 0.2197, 0.9064], ["C", "2i", 0.1021, 0.7136, 0.1847], ["C", "2i", 0.1214, 0.6075, 0.7735], ["C", "2i", 0.2149, 0.8894, 0.6843], ["C", "2i", 0.2273, 0.7454, 0.2371], ["C", "2i", 0.2476, 0.6527, 0.8043], ["C", "2i", 0.2647, 0.8893, 0.2358], ["C", "2i", 0.2934, 0.797, 0.7599], ["C", "2i", 0.3785, 0.9116, 0.2914], ["C", "2i", 0.4084, 0.6489, 0.3425], ["C", "2i", 0.453, 0.7893, 0.3449], ["N", "2i", 0.0315, 0.8214, 0.1236], ["N", "2i", 0.0432, 0.6976, 0.7021], ["N", "2i", 0.0637, 0.573, 0.2087], ["N", "2i", 0.1509, 0.3567, 0.8726], ["N", "2i", 0.1695, 0.1198, 0.9702], ["N", "2i", 0.2977, 0.6272, 0.2911], ["H", "2i", 0.0272, 0.9022, 0.5972], ["H", "2i", 0.1263, 0.0178, 1.0093], ["H", "2i", 0.205, 0.982, 0.1927], ["H", "2i", 0.2474, 1.0021, 0.6453], ["H", "2i", 0.2588, 0.1553, 0.9957], ["H", "2i", 0.3061, 0.5764, 0.8631], ["H", "2i", 0.3891, 0.8344, 0.7858], ["H", "2i", 0.4057, 1.0238, 0.2935], ["H", "2i", 0.4619, 0.5499, 0.3846], ["H", "2i", 0.4574, 0.2, 0.6102], ["Cl", "2i", 0.2354, 0.2591, 0.5018], ["Cl", "2i", 0.4255, 0.2597, 0.0727]], "relaxed_in": "r²SCAN+rVV10", "starting_structure": "a measured one from the Crystallography Open Database"}, "ground_state": {"method": "r²SCAN+rVV10", "program": "dft", "energy_above_hull_meV_per_atom": 182, "magnetic_order": "none"}, "notes_on_the_results": {"notes": ["Without the coupling, neither edge is a threefold level that lies clear of the other bands, so no split-off energy is given."]}, "run_times": {"this_property": ["r²SCAN single point, 2 runs (64 atoms): 21 s (18 k-points) and 56 s (64 k-points) on 16 vCPUs (Intel Xeon).", "r²SCAN single point with band energies, 3 runs (64 atoms, 18 k-points): from 15 s (bands at 46 k-points) to 46 s (bands at 69 k-points) on 16 vCPUs, summing to 94 s.", "r²SCAN+SOC single point with band energies (64 atoms, 18 k-points, with a search for the band edges over many further k-points): 64 s on 16 vCPUs (Intel Xeon).", "Together these used 63 vCPU-minutes."]}}